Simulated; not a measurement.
{"formula": "LaY2ScS4", "space_group": "P2/m", "property": "electric field gradients and quadrupole couplings", "method": {"name": "r²SCAN", "program": "dft", "known_error": "In our tests on 74 crystals, 83 quadrupole couplings of various elements lay typically 10% from the measured ones, and within 25% four times in five, though small ones can be far off."}, "notes": ["The gradients are for atoms at rest. Vzz is the tensor's principal value of largest size. A coupling is the size of eQVzz/h, for the isotope's tabulated quadrupole moment Q (Stone, IAEA, INDC(NDS)-0833, 2021). A site's number counts its element's sites in the structure's order."], "caution": "Some of these results are doubtful; see the notes after them.", "structure": {"cell": {"a": 6.79, "b": 3.911, "c": 6.845, "beta": 109.1}, "sites": [["La", "1a", 0, 0, 0], ["Y", "1e", 0.5, 0.5, 0], ["Y", "1g", 0.5, 0, 0.5], ["Sc", "1f", 0, 0.5, 0.5], ["S", "2m", 0.2459, 0, 0.7333], ["S", "2n", 0.2581, 0.5, 0.2687]], "relaxed_in": "r²SCAN", "starting_structure": "a calculated one from the Alexandria database"}, "values": {"sites": {"La": {"Vzz_1e21_V_per_m2": -2.41, "asymmetry": 0.56, "isotope": "139La", "quadrupole_coupling_size_MHz": 12.0, "highest_NQR_line_MHz": 2.49}, "Y1": {"Vzz_1e21_V_per_m2": -0.71, "asymmetry": 0.37}, "Y2": {"Vzz_1e21_V_per_m2": 0.6, "asymmetry": 0.33}, "Sc": {"Vzz_1e21_V_per_m2": -0.26, "asymmetry": 0.37, "Vzz_axis": "towards a neighbouring S", "isotope": "45Sc", "quadrupole_coupling_size_MHz": 1.41, "highest_NQR_line_MHz": 0.298}, "S1": {"Vzz_1e21_V_per_m2": -3.15, "asymmetry": 0.09, "isotope": "33S", "quadrupole_coupling_size_MHz": 5.29, "highest_NQR_line_MHz": 2.65}, "S2": {"Vzz_1e21_V_per_m2": 3.04, "asymmetry": 0.06, "isotope": "33S", "quadrupole_coupling_size_MHz": 5.1, "highest_NQR_line_MHz": 2.55}}}, "ground_state": {"method": "r²SCAN", "program": "dft", "energy_above_hull_meV_per_atom": 61, "magnetic_order": "none"}, "notes_on_the_results": {"notes": ["At Sc, a coarser mesh of k-points changes the gradient by 6%.", "At La, Y1, Y2, S1 and S2, a coarser mesh of k-points may change the gradient by up to a quarter, or by 0.04 × 10²¹ V/m² where it is small."]}, "run_times": {"this_property": ["r²SCAN single point with electric field gradients, 2 runs (8 atoms): 11 s (1,024 k-points) and 19 s (2,448 k-points) on 16 vCPUs (AMD EPYC)."]}}